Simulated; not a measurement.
{"material": "amorphous SiO₂/largely crystalline HfO₂ with an oxide layer of 75% Pr and 25% Sc", "family": "dipole layers between amorphous silica and largely crystalline hafnia", "design": {"dopant": "Pr", "codopant": "Sc", "share": 25}, "added_cations_1e14_per_cm2": {"Pr": 5.44, "Sc": 1.81}, "method": "Learned potentials made this structure. NEP89 quenched the two films, and PET-MAD relaxed them, and then, with every mass set to 25 u, melted the middle of the stack at 5000 K, held it at 3200 K for 4.5 ps, cooled it to 1400 K in 9 ps and then to 100 K, and relaxed it. r²SCAN in our DFT code at 500 eV (PAW, Γ point, dipole correction) then relaxed it for up to 12 steps, towards 0.12 eV/Å. Atoms tagged 0 stayed where the potentials put them, and those tagged 2 moved as one body. The undoped stacks' and crystalline oxides' values were calculated beforehand in our DFT code, with the same PAW files. A threshold shift is the vacuum step of a blank, which is the same stack with a layer of HfO₂, less this stack's. The learned potential is poor for open 4f shells, so it melted La in place of Pr, and only the DFT relaxation tells the two apart. There Pr is trivalent, with its 4f electrons held in the core, so their levels are left out of the gap.", "check_against_measurements": "This method missed its check: for six elements, differences between mean shifts were 0.32 V off, where 0.25 was allowed and predicting no change gives 0.44. That supports a large change's direction, and not its size. The other quantities are unchecked. No measured shift was compared for Pr. Measured with Sc alone, in other stacks: −0.05 V for a whole film of its oxide, with fixed charge taken out (Adachi et al., ECS Transactions 11(4), 157, 2007).", "limits": "There is no silicon channel, gate metal or fixed charge, and the layer was put at the interface by hand. The potentials have no explicit long-range electrostatics. PET-MAD's energies favour large dipoles more than r²SCAN's do, so it probably exaggerates differences between layers. The slab's free faces can set its gap. The melt's height is fixed by an assumed volume for each oxide, which the added thickness mostly repeats.", "note": "This is one small glass. Its step scatters from glass to glass by 0.6 to 1.2 V, depending on the layer, so only the mean of many is a prediction. A state's shares are as our DFT code divides it among the atoms, and another division would give other shares.", "caution": "Some of these results are doubtful; see the notes after them.", "zero_of_the_shifts": "The blank only adds HfO₂ to HfO₂, which should shift nothing, yet its vacuum step lies 0.26 ± 0.05 V from that of the stack with no layer, for an unknown cause. So the zero of these shifts is unsure by about that much, and those from the blank were mostly more negative than the measured ones.", "threshold_shift_of_all_cells_V": {"mean": -0.651, "standard_error": 0.072, "cells": 128, "mean_from_the_stack_with_no_layer": -0.387}, "r2SCAN": {"vacuum_step_hafnia_less_silica_eV": -0.866, "slab_gap_eV": 4.27, "highest_filled_state_shares": {"Si": 0.0, "O": 0.94, "Hf": 0.02, "Pr": 0.03, "Sc": 0.01}, "lowest_empty_state_shares": {"Si": 0.02, "O": 0.54, "Hf": 0.14, "Pr": 0.18, "Sc": 0.12}, "threshold_shift_V": -0.539, "largest_force_left_eV_per_angstrom": 0.074, "dopants": {"Pr": {"effective_coordination_number": 5.11, "oxygen_bond_angstrom": 2.386, "share_of_its_oxygens_on_Si": 0.24, "share_of_its_oxygens_on_Hf": 0.64}, "Sc": {"effective_coordination_number": 4.83, "oxygen_bond_angstrom": 2.069, "share_of_its_oxygens_on_Si": 0.38, "share_of_its_oxygens_on_Hf": 0.38}}, "Si_O_Si_bridges": 45, "oxygens_on_one_Si": 6, "O_O_bonds": 0}, "structure_from_the_learned_potentials": {"cell_angstrom": [10.5, 10.5, 29.0], "elements": "Si O Si O O Si Si O Si O O O O Si O Si O O O O Si O Si O O Si Si Si O O O O Si O O Si O O O Si O O O Si O Si O O O O O O O Si Si O O O O O O O Si Si Si O Si O O Si O O O Hf O O O Hf Hf O Hf O O O O O O O O O O Hf O O O Hf O O O Hf O O O O O Hf O O O Hf O Hf O Hf Hf O Hf O O O O O Hf Hf O Hf Hf O O O Hf O Hf Hf O O Hf O O O Hf O Hf Hf Pr O Pr Pr O Pr Sc O O Sc O O Pr O O O O Pr O O", "tags": "00001100011011111111101000011110101011010100110101001100111000000000110012211121221212212221111111212211222122122122121112221111221221122122211111111111111111111111", "positions_angstrom": [[4.75, 7.036, 8.501], [2.42, 5.132, 5.755], [0.911, 1.338, 6.02], [9.968, 1.146, 5.251], [7.908, 8.627, 11.207], [7.434, 5.734, 9.185], [4.015, 5.354, 6.133], [6.361, 6.863, 8.711], [9.177, 10.267, 5.684], [10.107, 8.262, 9.486], [6.908, 2.848, 12.033], [8.077, 5.046, 7.854], [1.342, 3.901, 12.231], [4.157, 0.686, 10.886], [6.832, 4.743, 10.36], [10.236, 8.622, 13.031], [2.853, 4.336, 10.217], [10.031, 7.368, 12.006], [4.53, 0.802, 9.309], [2.097, 8.602, 9.54], [1.586, 4.652, 9.247], [4.184, 5.686, 7.742], [3.099, 8.234, 10.782], [8.884, 2.545, 7.966], [4.571, 6.675, 5.345], [6.017, 2.934, 6.108], [1.333, 4.062, 6.349], [6.932, 1.453, 11.241], [0.916, 8.307, 14.073], [5.95, 8.464, 14.282], [3.544, 9.758, 11.304], [9.097, 10.41, 7.324], [10.441, 3.574, 11.441], [2.568, 8.235, 5.364], [3.267, 1.961, 11.358], [8.727, 3.839, 6.993], [0.063, 9.919, 12.043], [5.611, 0.615, 11.7], [7.56, 3.459, 5.903], [9.123, 7.726, 10.668], [10.188, 4.301, 6.356], [6.999, 5.112, 13.22], [1.618, 2.688, 5.514], [0.97, 7.788, 8.717], [1.315, 6.213, 8.937], [9.775, 0.598, 11.309], [4.386, 8.223, 7.441], [10.392, 2.002, 11.718], [6.209, 0.022, 7.36], [9.754, 0.608, 9.709], [0.701, 8.116, 7.182], [10.209, 9.089, 5.164], [0.246, 3.995, 9.911], [2.924, 3.554, 11.652], [6.171, 10.5, 5.73], [0.667, 1.459, 7.62], [8.644, 6.344, 10.02], [3.741, 4.189, 12.836], [4.244, 7.386, 9.984], [5.818, 1.536, 5.269], [7.659, 10.104, 5.154], [1.819, 3.884, 7.87], [4.148, 8.184, 5.818], [5.887, 1.155, 8.47], [1.2, 8.951, 5.878], [4.926, 4.071, 5.716], [9.696, 1.158, 8.21], [5.078, 9.391, 5.229], [9.08, 4.28, 11.904], [7.436, 4.417, 11.855], [1.77, 10.483, 5.89], [5.759, 2.565, 7.679], [3.996, 9.63, 18.091], [4.317, 2.526, 23.422], [0.316, 9.53, 21.833], [4.287, 4.291, 19.723], [1.443, 9.668, 18.229], [5.336, 9.552, 19.69], [6.983, 7.776, 22.319], [8.547, 0.349, 16.51], [4.319, 6.025, 23.421], [3.174, 0.777, 23.843], [9.509, 0.879, 19.802], [5.616, 7.775, 23.791], [1.622, 3.923, 15.752], [0.319, 6.028, 21.833], [5.567, 9.529, 21.835], [9.437, 2.641, 17.784], [0.364, 4.276, 23.788], [8.093, 2.526, 22.03], [8.095, 6.026, 22.028], [0.357, 2.416, 16.174], [6.753, 7.846, 20.106], [6.682, 9.658, 18.009], [4.152, 7.832, 19.926], [5.253, 6.059, 19.667], [6.883, 2.474, 18.257], [1.529, 0.816, 20.206], [8.423, 4.276, 23.841], [0.275, 5.878, 19.7], [5.564, 2.527, 21.835], [3.175, 7.777, 23.843], [9.662, 2.665, 14.663], [1.19, 7.801, 20.144], [0.314, 2.525, 21.83], [9.568, 2.525, 23.418], [3.172, 4.277, 23.846], [4.143, 2.254, 18.009], [5.614, 4.275, 23.791], [9.571, 9.525, 23.421], [6.754, 0.696, 20.146], [9.568, 6.025, 23.418], [0.367, 0.777, 23.79], [7.948, 4.322, 18.332], [1.732, 4.276, 22.317], [2.845, 9.527, 22.031], [2.879, 0.778, 18.562], [5.567, 6.026, 21.834], [1.451, 6.193, 18.136], [9.168, 6.251, 18.504], [1.482, 4.245, 20.124], [8.425, 0.778, 23.846], [4.319, 9.527, 23.42], [6.982, 0.776, 22.32], [4.108, 6.332, 17.899], [0.239, 9.665, 19.795], [7.813, 7.708, 18.31], [6.769, 4.279, 20.118], [2.842, 2.527, 22.032], [2.846, 6.025, 22.031], [5.379, 2.542, 19.677], [5.615, 0.778, 23.792], [1.731, 0.776, 22.316], [2.78, 7.828, 18.219], [1.15, 0.672, 15.822], [8.094, 9.527, 22.037], [1.734, 7.776, 22.317], [4.211, 0.78, 20.077], [8.425, 7.774, 23.845], [0.366, 7.778, 23.789], [6.981, 4.276, 22.317], [9.473, 4.197, 19.798], [8.049, 0.816, 18.421], [0.166, 2.588, 19.653], [0.141, 9.24, 16.178], [2.401, 8.188, 16.273], [2.895, 4.316, 17.785], [7.562, 2.628, 14.737], [7.767, 7.814, 16.315], [6.292, 6.189, 15.241], [7.158, 9.448, 12.951], [4.0, 6.402, 14.768], [7.004, 1.407, 9.635], [7.058, 9.652, 15.851], [9.287, 9.083, 18.578], [8.211, 0.658, 11.86], [3.447, 8.555, 14.274], [1.466, 2.322, 18.105], [6.773, 0.447, 14.352], [2.748, 7.495, 12.151], [6.625, 5.995, 18.159], [2.152, 5.433, 14.009], [8.913, 9.015, 13.914], [7.498, 4.36, 16.3]]}, "structure_after_r2SCAN": {"cell_angstrom": [10.5, 10.5, 29.0], "elements": "Si O Si O O Si Si O Si O O O O Si O Si O O O O Si O Si O O Si Si Si O O O O Si O O Si O O O Si O O O Si O Si O O O O O O O Si Si O O O O O O O Si Si Si O Si O O Si O O O Hf O O O Hf Hf O Hf O O O O O O O O O O Hf O O O Hf O O O Hf O O O O O Hf O O O Hf O Hf O Hf Hf O Hf O O O O O Hf Hf O Hf Hf O O O Hf O Hf Hf O O Hf O O O Hf O Hf Hf Pr O Pr Pr O Pr Sc O O Sc O O Pr O O O O Pr O O", "tags": "00001100011011111111101000011110101011010100110101001100111000000000110012211121221212212221111111212211222122122122121112221111221221122122211111111111111111111111", "positions_angstrom": [[4.75, 7.036, 8.501], [2.42, 5.132, 5.755], [0.911, 1.338, 6.02], [9.968, 1.146, 5.251], [7.915, 8.662, 11.131], [7.443, 5.747, 9.178], [4.015, 5.354, 6.133], [6.361, 6.863, 8.711], [9.177, 10.267, 5.684], [10.121, 8.273, 9.472], [6.936, 2.886, 12.019], [8.077, 5.046, 7.854], [1.397, 3.942, 12.211], [4.18, 0.705, 10.874], [6.83, 4.777, 10.354], [10.289, 8.674, 12.978], [2.884, 4.32, 10.171], [10.023, 7.403, 11.99], [4.527, 0.797, 9.292], [2.107, 8.645, 9.491], [1.599, 4.657, 9.244], [4.184, 5.686, 7.742], [3.097, 8.271, 10.727], [8.884, 2.545, 7.966], [4.571, 6.675, 5.345], [6.017, 2.934, 6.108], [1.333, 4.062, 6.349], [6.963, 1.499, 11.226], [0.979, 8.341, 14.002], [6.067, 8.658, 14.189], [3.577, 9.767, 11.295], [9.097, 10.41, 7.324], [10.476, 3.606, 11.461], [2.568, 8.235, 5.364], [3.279, 1.957, 11.359], [8.727, 3.839, 6.993], [0.145, 9.939, 11.959], [5.644, 0.639, 11.664], [7.56, 3.459, 5.903], [9.127, 7.744, 10.641], [10.188, 4.301, 6.356], [7.048, 5.149, 13.218], [1.618, 2.688, 5.514], [0.97, 7.788, 8.717], [1.35, 6.226, 8.944], [9.837, 0.633, 11.279], [4.386, 8.223, 7.441], [10.46, 2.027, 11.694], [6.209, 0.022, 7.36], [9.793, 0.61, 9.689], [0.701, 8.116, 7.182], [10.209, 9.089, 5.164], [0.263, 4.026, 9.922], [2.961, 3.563, 11.617], [6.171, 10.5, 5.73], [0.667, 1.459, 7.62], [8.667, 6.356, 9.994], [3.834, 4.245, 12.723], [4.25, 7.405, 9.975], [5.818, 1.536, 5.269], [7.659, 10.104, 5.154], [1.819, 3.884, 7.87], [4.148, 8.184, 5.818], [5.887, 1.155, 8.47], [1.2, 8.951, 5.878], [4.926, 4.071, 5.716], [9.696, 1.158, 8.21], [5.078, 9.391, 5.229], [9.088, 4.293, 11.863], [7.447, 4.46, 11.841], [1.77, 10.483, 5.89], [5.759, 2.565, 7.679], [4.344, 9.985, 17.826], [4.668, 2.894, 23.131], [0.668, 9.898, 21.543], [4.628, 4.652, 19.449], [1.784, 10.057, 17.947], [5.677, 9.911, 19.419], [7.334, 8.144, 22.029], [8.818, 0.725, 16.22], [4.671, 6.393, 23.13], [3.525, 1.145, 23.553], [9.861, 1.217, 19.521], [5.967, 8.143, 23.501], [1.887, 4.254, 15.568], [0.67, 6.396, 21.543], [5.918, 9.897, 21.545], [9.744, 2.975, 17.544], [0.715, 4.644, 23.498], [8.444, 2.894, 21.74], [8.446, 6.395, 21.738], [0.636, 2.743, 15.906], [7.096, 8.199, 19.84], [7.032, 9.998, 17.777], [4.492, 8.184, 19.65], [5.583, 6.411, 19.39], [7.203, 2.81, 17.992], [1.886, 1.173, 19.926], [8.774, 4.645, 23.551], [0.615, 6.232, 19.419], [5.916, 2.896, 21.544], [3.526, 8.145, 23.552], [9.923, 3.07, 14.434], [1.561, 8.166, 19.852], [0.665, 2.893, 21.54], [9.92, 2.893, 23.128], [3.524, 4.645, 23.556], [4.477, 2.626, 17.714], [5.966, 4.644, 23.5], [9.922, 9.894, 23.131], [7.103, 1.056, 19.873], [9.919, 6.393, 23.128], [0.718, 1.146, 23.5], [8.285, 4.67, 18.087], [2.083, 4.645, 22.027], [3.196, 9.896, 21.741], [3.233, 1.14, 18.276], [5.918, 6.394, 21.543], [1.768, 6.566, 17.849], [9.499, 6.585, 18.244], [1.84, 4.608, 19.799], [8.776, 1.146, 23.555], [4.67, 9.895, 23.13], [7.333, 1.145, 22.03], [4.451, 6.685, 17.592], [0.592, 10.027, 19.508], [8.156, 8.044, 18.064], [7.112, 4.636, 19.842], [3.193, 2.896, 21.742], [3.197, 6.394, 21.741], [5.704, 2.905, 19.392], [5.966, 1.146, 23.502], [2.083, 1.144, 22.026], [3.114, 8.174, 17.965], [1.387, 1.01, 15.466], [8.445, 9.895, 21.747], [2.085, 8.145, 22.027], [4.556, 1.149, 19.794], [8.776, 8.142, 23.555], [0.717, 8.146, 23.499], [7.332, 4.645, 22.027], [9.829, 4.544, 19.538], [8.381, 1.18, 18.164], [0.509, 2.935, 19.375], [0.438, 9.584, 15.978], [2.687, 8.596, 16.051], [3.172, 4.666, 17.547], [7.795, 2.852, 14.629], [8.008, 8.087, 16.101], [6.439, 6.431, 15.221], [7.222, 9.56, 12.835], [4.154, 6.568, 14.607], [7.01, 1.432, 9.619], [7.34, 9.941, 15.65], [9.662, 9.411, 18.261], [8.266, 0.707, 11.784], [3.673, 8.706, 14.052], [1.786, 2.639, 17.814], [6.926, 0.663, 14.168], [2.722, 7.52, 12.077], [6.952, 6.342, 17.891], [2.284, 5.647, 13.769], [8.985, 9.19, 13.813], [7.752, 4.646, 16.105]]}, "notes_on_the_results": {"known_limit": "Where our DFT code holds a lanthanide's 4f shell in the core, it uses pslibrary's PAW files with an added f projector. That projector was set by agreement with VASP, so a repeat in VASP isn't wholly independent. "}, "run_times": ["melt and quench of 2 cells with the learned potential PET-MAD, 64 runs (164 atoms): 2,229 to 6,141 s each on 4 vCPUs (AMD EPYC, Intel Xeon).", "r²SCAN relaxation in our DFT code, 128 runs (164 atoms): 141 to 1,591 s each on 16 vCPUs (AMD EPYC, Intel Xeon).", "HSE06 single point in our DFT code, 4 runs (164 atoms): 401 to 1,098 s each on 16 vCPUs (AMD EPYC, Intel Xeon)."]}